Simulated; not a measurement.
{"formula": "ScRuP", "space_group": "Pnma", "property": "electric field gradients and quadrupole couplings", "method": {"name": "r²SCAN", "program": "dft", "known_error": "In our tests on 74 crystals, 83 quadrupole couplings of various elements lay typically 10% from the measured ones, and within 25% four times in five, though small ones can be far off."}, "notes": ["The gradients are for atoms at rest. Vzz is the tensor's principal value of largest size. A coupling is the size of eQVzz/h, for the isotope's tabulated quadrupole moment Q (Stone, IAEA, INDC(NDS)-0833, 2021)."], "caution": "Some of these results are doubtful; see the notes after them.", "structure": {"cell": {"a": 6.358, "b": 3.913, "c": 7.255}, "sites": [["Sc", "4c", 0.0192, 0.25, 0.1826], ["Ru", "4c", 0.1532, 0.25, 0.5617], ["P", "4c", 0.2831, 0.25, 0.8779]], "relaxed_in": "r²SCAN", "starting_structure": "a calculated one from the Open Quantum Materials Database"}, "values": {"sites": {"Sc": {"Vzz_1e21_V_per_m2": -1.73, "asymmetry": 0.34, "Vzz_axis": "at 61° to its shortest bond (to P)", "isotope": "45Sc", "quadrupole_coupling_size_MHz": 9.22, "highest_NQR_line_MHz": 1.95}, "Ru": {"Vzz_1e21_V_per_m2": 5.87, "asymmetry": 0.27, "isotope": "101Ru", "quadrupole_coupling_size_MHz": 65.3, "highest_NQR_line_MHz": 19.3}, "P": {"Vzz_1e21_V_per_m2": 1.21, "asymmetry": 0.18}}}, "ground_state": {"method": "r²SCAN", "program": "dft", "energy_above_hull_meV_per_atom": 57, "magnetic_order": "none"}, "notes_on_the_results": {"notes": ["At Ru and P, a coarser mesh of k-points may change the gradient by up to a quarter, or by 0.04 × 10²¹ V/m² where it is small.", "The remaining notes are on the crystal's structure and ground state.", "The crystal lies 57 meV per atom above another structure of this formula, one from the Materials Project in space group P-62m."]}, "run_times": {"this_property": ["r²SCAN single point with electric field gradients (12 atoms, 1,008 k-points): 17 s on 16 vCPUs (Intel Xeon).", "r²SCAN single point with electric field gradients (12 atoms, 500 k-points): 44 s on 4 vCPUs (Intel Xeon).", "Together these used 7.5 vCPU-minutes."]}}